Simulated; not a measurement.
{"formula": "ZrPd9Au2", "space_group": "P4/mmm", "property": "optical response and colour of a metal", "method": {"name": "r²SCAN", "program": "dft", "known_error": "In our tests on 21 metals, its reflectance near 633 nm missed the measured one by 4 percentage points in the median, but by 19 to 28 in copper, TiN and AuAl₂, and in an earlier test by 38 in VN."}, "notes": ["The spectrum is that of independent particles, without local fields or spin–orbit coupling. The free electrons' damping isn't calculated, but taken as 0.1 eV. The transitions between bands are smeared by 0.1 eV, and their lifetimes, which would smooth peaks and dips, are left out.", "A reflectance is a flat surface's at normal incidence, and the colour is that of its mirror reflection in daylight. They and ε are means over polarisations. The film is free-standing and has that mean ε, and the sunlight is AM1.5G. The sphere is far smaller than the wavelength, and a value for a range is a mean over photon energy.", "The lowest plasmon is taken as the first energy at which ε₁ rises through zero with an ε₂ under 2, or under 5 if that zero is sharp."], "values": {"unscreened_plasma_energy_of_free_electrons_eV": 4.1, "least_unscreened_plasma_energy_over_polarisations_eV": 3.94, "polarisation_of_plasmon_and_onset": "none, as they are those of the mean ε", "lowest_plasmon_eV": null, "interband_onset_eV": null, "reflectance_percent": {"450 nm": 56, "550 nm": 57, "633 nm": 59, "650 nm": 60}, "permittivity_at_633_nm": {"ε1": -4.9, "ε2": 20}, "interband_ε2": {"0.5 eV": 91, "0.75 eV": 64, "1 eV": 52, "1.25 eV": 35, "1.5 eV": 27, "2 eV": 19, "3 eV": 13, "5 eV": 6.5}, "plasmonic_quality_−ε1/ε2_at_633_nm": 0.25, "colour_CIELAB": {"L*": 80, "a*": -1, "b*": 2, "C*": 2}, "sunlight_absorbed_by_an_opaque_piece_percent": 36, "daylight_through_a_10_nm_film_percent": 22, "width_of_hyperbolic_range_eV": 0.0, "absorption_of_a_small_sphere_in_water_um2_per_um3": {"400 to 700 nm": 16, "700 to 1350 nm": 4.4}, "mean_interband_ε2_from_800_to_2500_nm": 51}, "structure": {"cell": {"a": 3.979, "c": 11.914}, "sites": [["Zr", "1a", 0, 0, 0], ["Pd", "1c", 0.5, 0.5, 0], ["Pd", "2e", 0, 0.5, 0.5], ["Pd", "2h", 0.5, 0.5, 0.3312], ["Pd", "4i", 0, 0.5, 0.1645], ["Au", "2g", 0, 0, 0.3357]], "relaxed_in": "r²SCAN", "starting_structure": "a calculated one from the Alexandria database"}, "ground_state": {"method": "r²SCAN", "program": "dft", "energy_above_hull_meV_per_atom": 15, "magnetic_order": "none"}, "notes_on_the_results": {"notes": ["The free electrons' plasma energy is 4.10 eV (4.2 across c and 3.9 along c). The mean ε₁ first rises through zero at 8.33 eV, but with an ε₂ of 2.1 that is too damped to count as a plasmon. With such a loss a zero counts only if its width is under a fifth of its energy, and this one's width is 3.54 eV. The mean ε has no plasmon up to 24 eV.", "The mean ε₂ of the transitions between bands is already over 1 at 0.3 eV, the lowest energy that is looked at, so no onset is given.", "The absorption of a small sphere of it in water has no strong, clear peak between 0.5 and 5 eV, but rises to 82 μm² per μm³ by 5 eV. The sphere's plasmon needs ε₁ near −3.5 and a small ε₂."]}, "run_times": {"this_property": ["r²SCAN single point with independent-particle optics (12 atoms, 324 k-points, 162-point k-mesh for the optics, 214 bands, k·p interpolation between the k-points): 3.6 min on 4 vCPUs (Intel Xeon)."]}}